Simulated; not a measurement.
{"formula": "La4Bi3Sb", "space_group": "P2/c", "property": "band gap", "method": {"name": "HSE06, without phonons or spin–orbit coupling, but for the values that name the coupling", "program": "dft", "known_error": "In our tests HSE06 closed several narrow gaps, of up to 0.3 eV, and an optical one of 0.75 eV. A zero can also be false where the real crystal has a lower symmetry."}, "values": {"band_gap_eV": 0.0, "band_gap_with_spin_orbit_eV": 0.0}, "structure": {"cell": {"a": 8.084, "b": 9.337, "c": 8.084, "beta": 109.47}, "sites": [["La", "4g", 0.2511, 0.1268, 0.0018], ["La", "4g", 0.2532, 0.3767, 0.4996], ["Bi", "2e", 0, 0.1252, 0.25], ["Bi", "2e", 0, 0.6249, 0.25], ["Bi", "2f", 0.5, 0.8748, 0.25], ["Sb", "2f", 0.5, 0.3752, 0.25]], "relaxed_in": "r²SCAN+rVV10", "starting_structure": "a calculated one from the Alexandria database"}, "ground_state": {"method": "r²SCAN+rVV10", "program": "dft", "energy_above_hull_meV_per_atom": 1, "band_gap_eV": 0.0, "band_gap_with_spin_orbit_eV": 0.0, "magnetic_order": "none"}, "notes_on_the_results": {"notes": ["The valence and conduction bands overlap, by at least 0.41 eV.", "When HSE06 is made self-consistent with spin–orbit coupling, any gap is still under 0.05 eV.", "The remaining notes are on the crystal's structure and ground state.", "Spin–orbit coupling takes the ground state's density of states at the Fermi level from 0.07 to 0.14 per eV per atom."]}, "run_times": {"this_property": ["HSE06 single point with band energies (16 atoms, 36 k-points, bands at 5 k-points): 45 s on 32 vCPUs (AMD EPYC).", "HSE06+SOC single point with band energies (16 atoms, 36 k-points, bands at 2 k-points): 19 min on 8 vCPUs (AMD EPYC).", "Together these used 3.0 vCPU-hours."]}}